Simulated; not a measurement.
{"formula": "Na4MnTeO6", "space_group": "C2", "property": "orbital make-up of the electronic states", "method": {"name": "r²SCAN+U (U = 1.7 eV on Mn), with Löwdin's projections of the states", "program": "our DFT code", "known_error": "In our tests on eleven compounds of Cr to Ni, VASP's U, which acts on other orbitals than our DFT code's, gave the d states 1 to 9 points more of the valence edge, in one made the lowest empty state another band's, and moved the d states' centre up by up to 0.4 eV and the anion's p down by up to 0.6 in the five where those were compared, while another choice of orbitals often changes a share by 10 to 60% of itself."}, "notes": ["Our DFT code projects the states on free atoms' orbitals, made orthogonal by Löwdin's method, and our own script averages over energy, so counts and shares are approximate.", "A shell's centre is the mean energy of the middle 80% of its filled states, over all its element's atoms, and its marks are the means around their 10% and 90% points. Its count includes its share of the bonds, so a formally empty shell has one too.", "What a shell has below the lowest energy that is counted, as in the 2s bands of N, O and F, is left out, so its count can be short.", "Energies are from the valence-band top, and states are counted down to −12 eV, or −17 for Te 5s. A shell may have gaps between its marks, so its centre is a mean and needn't be a level. Weight in a distant band can pull a mark far out, and the centre too.", "The U lowers the filled states of the shell that it acts on and raises the empty ones, so these figures depend on its size.", "The shares of the highest filled and the lowest empty state are means over any states that are degenerate with them. Those within 0.3 eV can differ, since a flatter band nearby can outweigh that state.", "These states are calculated without spin–orbit coupling, which would split Te 5p.", "The remaining notes are on the crystal's structure and ground state.", "In our tests on oxides of divalent Mn or Ni, the gap in r²SCAN with a U was mostly too narrow, by up to 1.8 eV.", "r²SCAN+U can choose the wrong magnetic order, or give one to a crystal that really has none."], "caution": "Some of these results are doubtful; see the notes after them.", "values": {"filled_shells": {"Mn 3d": {"electrons_per_atom": 5.2, "centre_eV": -2.38, "lower_mark_eV": -4.5, "upper_mark_eV": -0.1}, "Te 5s": {"electrons_per_atom": 0.7, "centre_eV": -10.12, "lower_mark_eV": -10.2, "upper_mark_eV": -10.0}, "Te 5p": {"electrons_per_atom": 1.3, "centre_eV": -6.12, "lower_mark_eV": -6.3, "upper_mark_eV": -5.4}, "O 2p": {"electrons_per_atom": 5.2, "centre_eV": -3.24, "lower_mark_eV": -5.9, "upper_mark_eV": -1.7}}, "shares_within_0.3_eV_of_the_valence_band_top_percent": {"O 2p": 50, "Mn 3d": 46, "Te 5p": 1, "the rest": 3}, "shares_within_0.3_eV_of_the_conduction_band_bottom_percent": {"O 2p": 26, "Te 5s": 13, "Mn 3d": 3, "the rest": 58}, "shares_of_the_highest_filled_state_percent": {"O 2p": 50, "Mn 3d": 46, "Te 5p": 1, "the rest": 3}, "shares_of_the_lowest_empty_state_percent": {"O 2p": 22, "Te 5s": 12, "Mn 3d": 3, "the rest": 63}}, "structure": {"cell": {"a": 5.565, "b": 9.571, "c": 5.675, "beta": 109.84}, "sites": [["Na", "2a", 0, 0, 0], ["Na", "2a", 0, 0.3207, 0], ["Na", "2a", 0, 0.6647, 0], ["Na", "2b", 0, 0.1614, 0.5], ["Mn", "2b", 0, 0.829, 0.5], ["Te", "2b", 0, 0.4943, 0.5], ["O", "4c", 0.2036, 0.6444, 0.711], ["O", "4c", 0.2184, 0.4867, 0.2954], ["O", "4c", 0.2274, 0.3534, 0.7123]], "relaxed_in": "r²SCAN+U (U = 1.7 eV on Mn)", "starting_structure": "a calculated one from the Open Quantum Materials Database"}, "ground_state": {"method": "r²SCAN+U", "program": "our DFT code", "energy_above_hull_meV_per_atom": 9, "magnetic_order": "antiferromagnetic"}, "notes_on_the_results": {"notes": ["The rest of the states lies in shells that aren't named, such as most elements' outer s, or in no orbital, as between the atoms. At the conduction-band bottom it is so large that the named shells are a poor description. Most metals' empty p shells aren't projected on, so their neighbours' counts and shares take in part of that weight."]}, "run_times": {"this_property": ["Our DFT code, r²SCAN+U single point with density of states (24 atoms, 80 k-points, 640-point k-mesh for the density of states, spin-polarised): 5.2 min on 16 vCPUs (Intel Xeon)."]}}